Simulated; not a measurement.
{"formula": "CsAc(HF2)2F2", "space_group": "C2/c", "property": "effective masses", "method": {"name": "r²SCAN without spin–orbit coupling or phonons, as the bare bands' conductivity masses, averaged over each edge's carriers at 300 K", "program": "The DFT code and BoltzTraP2 26.3.1"}, "notes": ["A carrier's mass is the harmonic mean over directions.", "The distance to the next band is the least at one k-point, among the states within 0.1 eV of the edge.", "A density-of-states mass gives the effective density of states at 300 K, and can lie under the conductivity mass where a band isn't parabolic.", "Spin–orbit coupling on its heavy atoms can change the masses markedly.", "Coordinates of k are in the reciprocal axes of the conventional cell.", "The remaining notes are on the crystal's structure and ground state.", "The gap of a halide in r²SCAN is typically 25 to 35% too narrow, by our tests."], "caution": "Some of these results are doubtful; see the notes after them.", "structure": {"cell": {"a": 9.142, "b": 9.847, "c": 7.963, "beta": 124.08}, "sites": [["Cs", "4e", 0, 0.1488, 0.25], ["Ac", "4e", 0, 0.589, 0.25], ["H", "8f", 0.2073, 0.1038, 0.7437], ["F", "8f", 0.0708, 0.3909, 0.4839], ["F", "8f", 0.2036, 0.1814, 0.8413], ["F", "8f", 0.2102, 0.019, 0.6431]], "relaxed_in": "r²SCAN", "starting_structure": "a calculated one from the Alexandria database"}, "values": {"electron_mass_mₑ": 0.5, "electron_masses_by_direction_mₑ": {"at 13° from the normal to the bc plane": 0.49, "across that direction": 0.5}, "electron_density_of_states_mass_mₑ": 0.49, "effective_density_of_conduction_states_at_300_K_per_cm3": 8.6e+18, "conduction_bottom_at": "Γ", "distance_to_the_next_conduction_band_eV": 1.13, "hole_mass_mₑ": 21, "hole_masses_by_direction_mₑ": {"at 2° from c": 15, "at 2° from the normal to the bc plane": 22, "along b": 28}, "hole_density_of_states_mass_mₑ": 18, "effective_density_of_valence_states_at_300_K_per_cm3": 1.9e+21, "valence_top_at": "near k = (0.69, 0, −0.27)", "distance_to_the_next_valence_band_eV": 0.0}, "ground_state": {"method": "r²SCAN", "program": "dft", "energy_above_hull_meV_per_atom": 54, "magnetic_order": "none"}, "notes_on_the_results": {"on_the_method": {"known_error": "We have no test on bands as narrow as its holes', whose masses depend strongly on the functional, and whose real carriers often hop as small polarons, while in our tests the electrons' masses of 12 semiconductors were 8% off HSE06's."}}, "run_times": {"this_property": ["r²SCAN single point with band energies, 5 runs (20 atoms, 32 k-points): from 13 s (bands at 55 k-points) to 67 s (bands at 320 k-points) on 16 vCPUs (Intel Xeon), summing to 3.4 min.", "BoltzTraP2, band interpolation and Boltzmann transport (20 atoms, 8 bands, 319 irreducible k-points): 5 s on 4 vCPUs (Intel Xeon).", "Together these used 54 vCPU-minutes."]}}